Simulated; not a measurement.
{"formula": "In2O3", "space_group": "R-3c", "property": "spin–orbit splittings at the band edges", "method": {"name": "r²SCAN with spin–orbit coupling", "program": "dft", "known_error": "In our tests on 11 semiconductors with no atom heavier than tellurium, r²SCAN's split-off energies were typically 5% under the measured ones (in Carrier and Wei, arXiv:cond-mat/0403409), while its gaps are usually too narrow, and its spin splittings have had only one test against measurement (Sakano et al., arXiv:1205.3005)."}, "notes": ["The bands, and so the gap, were made self-consistent with spin–orbit coupling, with no atom moved.", "The crystal has an inversion, which with time reversal keeps every level twofold, so no band's spins are split.", "Coordinates of k are in the reciprocal axes of the conventional cell.", "The remaining notes are on the crystal's structure and ground state.", "The measured crystal that matches it was made under high pressure, and may be only metastable at normal pressure.", "A real form can lie above another if it is made at high pressure or temperature. DFT can also misrank two forms, as r²SCAN puts rutile above anatase, and hcp Co above bcc.", "The gap of an oxide of Zn, Cd, In or tetravalent Sn in r²SCAN is often half the real one."], "caution": "The crystal's structure or ground state is in some doubt; see the notes after the results.", "structure": {"cell": {"a": 5.508, "c": 14.559}, "sites": [["In", "12c", 0, 0, 0.1429], ["O", "18e", 0.2966, 0, 0.25]], "relaxed_in": "r²SCAN", "starting_structure": "a measured one from the Crystallography Open Database"}, "values": {"r²SCAN_gap_without_the_coupling_eV": 1.8, "r²SCAN_gap_with_the_coupling_eV": 1.8, "valence_top_at": "near k = (0.2, 0.2, 0)", "conduction_bottom_at": "Γ", "valence_spin_splitting_meV": 0, "valence_spin_splitting_coefficient_α_eV_Å": 0, "conduction_spin_splitting_meV": 0, "conduction_spin_splitting_coefficient_α_eV_Å": 0}, "measured": ["The measured band gap is 3.02 ± 0.15 eV, at an unstated temperature, on single-crystalline material, taken here to be of the form with space group R-3c (King et al., Physical Review B, 2009).", "A measured gap includes the effects of vibrations and of spin–orbit coupling, which usually narrow it, and an optical one is lower again by the exciton's binding. Where the gap is indirect, a value that isn't said to be direct or indirect may be the lowest direct gap.", "Measured: band gap 3.0 eV (corundum type, approximate)."], "ground_state": {"method": "r²SCAN", "program": "dft", "energy_above_hull_meV_per_atom": 21, "magnetic_order": "none"}, "notes_on_the_results": {"notes": ["Without the coupling, neither edge is a threefold level that lies clear of the other bands, so no split-off energy is given.", "The remaining notes are on the crystal's structure and ground state.", "The crystal lies 21 meV per atom above another structure of this formula, a measured one (COD 2310009) in space group Ia-3."]}, "run_times": {"this_property": ["r²SCAN+SOC single point with band energies (10 atoms, 4×4×4 k-mesh, with a search for the band edges): 49 s on 16 vCPUs (AMD EPYC)."]}}